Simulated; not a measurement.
{"formula": "SrCaAg2Br6", "space_group": "R3", "property": "relaxed structure and formation energy", "method": {"name": "r²SCAN+rVV10", "program": "dft"}, "notes": ["A learned potential took the relaxation's first steps, and DFT finished it. No distortion of lower symmetry was looked for, except any that an order of spins or orbitals brings, so the crystal may be unstable against one.", "The hull is built from a list of measured and predicted phases of these elements, in the same method. Most of those were relaxed by a learned potential and then loosely by DFT, which in a few left the potential's cell as it was.", "In our tests the cohesive energies of 22 transition metals missed by 0.4 eV per atom on average, and a compound carries its elements' errors in proportion.", "A label such as Ag1 counts that element's sites, in the structure's order.", "Our list of phases has no other structure of this formula, so none was compared.", "r²SCAN+rVV10 puts Cu's and Ag's filled d levels too high, so such a compound's gap is typically 1 to 2 eV too narrow, and can close."], "caution": "Some of these results are doubtful; see the notes after them.", "values": {"formation_energy_eV_per_atom": -1.555, "energy_above_hull_meV_per_atom": 37, "cohesive_energy_eV_per_atom": 3.49, "band_gap_eV": 2.62, "gap_is_direct": true, "least_direct_gap_eV": 2.62, "density_g_per_cm3": 4.51, "volume_Å3_per_atom": 30.29, "magnetic_order": "none", "dimensions_of_bonding": 3, "is_polar": true, "nearest_neighbours_Å": {"Ag–Br": 2.82, "Ca–Br": 2.88, "Sr–Br": 3.01}, "neighbours": {"Ag1": "6 Br (3 at 2.82 and 3 at 2.94 Å) [AgBr₆ octahedron, angles 82 to 95°]", "Ag2": "6 Br (3 at 2.82 and 3 at 2.92 Å) [AgBr₆ octahedron, angles 87 to 93°]", "Sr": "6 Br (3 at 3.01 and 3 at 3.06 Å) [SrBr₆ octahedron, angles 83 to 100°]", "Ca": "6 Br (3 at 2.88 and 3 at 2.90 Å) [CaBr₆ octahedron, angles 84 to 97°]", "Br1": "2 Ag at 2.82 and 2.92 Å, 1 Ca at 2.88 Å and 1 Sr at 3.06 Å", "Br2": "2 Ag at 2.82 and 2.94 Å, 1 Ca at 2.90 Å and 1 Sr at 3.01 Å"}, "shortest_distances_of_other_pairs_Å": {"Ag–Sr": 3.73, "Ag–Ca": 3.76}, "lowest_mixture_of_other_formulas": [{"formula": "Sr2AgBr5", "space_group": "C2/c", "share_of_atoms": 0.4, "formation_energy_eV_per_atom": -1.929, "structure_is_by_analogy": true}, {"formula": "AgBr", "space_group": "Fm-3m", "share_of_atoms": 0.3, "formation_energy_eV_per_atom": -0.436, "structure_is_from": "the Materials Project"}, {"formula": "CaBr2", "space_group": "R-3m", "share_of_atoms": 0.3, "formation_energy_eV_per_atom": -2.298, "structure_is_from": "Alexandria"}], "energy_above_that_mixture_meV_per_atom": 37}, "structure": {"cell": {"a": 7.231, "c": 20.067}, "sites": [["Ag", "3a", 0, 0, 0], ["Ag", "3a", 0, 0, 0.5054], ["Sr", "3a", 0, 0, 0.6913], ["Ca", "3a", 0, 0, 0.1875], ["Br", "9b", -0.0143, 0.6611, 0.926], ["Br", "9b", 0.0112, 0.3722, 0.762]], "relaxed_in": "r²SCAN+rVV10", "before_relaxation": {"source": "a calculated one from the Alexandria database", "space_group": "R3", "cell": {"a": 7.504, "c": 20.345}, "sites": [["Ag", "3a", 0, 0, 0], ["Ag", "3a", 0, 0, 0.4478], ["Sr", "3a", 0, 0, 0.6936], ["Ca", "3a", 0, 0, 0.2034], ["Br", "9b", 0.0014, 0.664, 0.9418], ["Br", "9b", 0.0339, 0.3639, 0.7754]]}}, "notes_on_the_results": {"notes": ["The crystal's relaxation moved far from the starting structure.", "Through its 6 Br, Ag1 shares a face with 1 Ca, edges with 3 Sr, and corners with 6 Ag (Ag–Br–Ag 134 to 140°) and 3 Ca. Through its 6 Br, Ag2 shares a face with 1 Sr, edges with 3 Ca, and corners with 6 Ag (Ag–Br–Ag 134 to 140°) and 3 Sr. Through its 6 Br, Sr shares a face with 1 Ag, edges with 3 Ag, and corners with 3 Ag and 6 Ca. Through its 6 Br, Ca shares a face with 1 Ag, edges with 3 Ag, and corners with 3 Ag and 6 Sr.", "The formation energy is relative to fcc Ag, fcc Sr (ferromagnetic in r²SCAN+rVV10, unlike the real metal; the moments lower that metal by about 8 meV per Sr atom), fcc Ca and solid Br₂.", "The CaBr₂ in the mixture lies 7 meV per atom below a measured form, which is in space group Pnnm (COD 4031227).", "No moments survive from a start with parallel spins.", "The band gap is direct, at Γ. The valence bands are as high at the zone-boundary point k = (0, 0.5, 1), to within 0.01 eV. Here k is in the reciprocal axes of the conventional cell."], "on_the_method": {"known_error": "On compounds with a large volume per atom in our tests, it missed measured formation enthalpies by 0.06 eV per atom and volumes by 1.7% on average. Its competing phases and elements may have used any of our builds. Put on one zero, their energies agreed within 0.13 meV per atom in nine of ten, but about one magnetic run in fifty ended in another state."}}, "run_times": {"relaxation_and_ground_state": ["The learned potential PET-MAD, first guess at the structure, which DFT may not use (10 atoms): 13 s on 4 vCPUs (AMD EPYC).", "r²SCAN+rVV10 single point, 2 runs (10 atoms): 16 s (3×3×3 k-mesh, spin-polarised) and 23 s (5×5×5 k-mesh) on 4 vCPUs (Intel Xeon).", "r²SCAN+rVV10 relaxation (10 atoms, 3×3×3 k-mesh, 9 steps): 29 s on 4 vCPUs (Intel Xeon).", "r²SCAN+rVV10 single point with band energies, 3 runs (10 atoms, 50 k-points): from 16 s (bands at 37 k-points) to 23 s (bands at 19 k-points) on 4 vCPUs (Intel Xeon), summing to 62 s.", "Together these used 9.5 vCPU-minutes."]}}